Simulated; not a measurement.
{"formula": "(Br5)(AsF6)", "space_group": "C2/c", "property": "spin–orbit splittings at the band edges", "method": {"name": "r²SCAN with spin–orbit coupling", "program": "dft", "known_error": "In our tests on 11 semiconductors with no atom heavier than tellurium, r²SCAN's split-off energies were typically 5% under the measured ones (in Carrier and Wei, arXiv:cond-mat/0403409), while its gaps are usually too narrow, and its spin splittings have had only one test against measurement (Sakano et al., arXiv:1205.3005)."}, "notes": ["The bands, and so the gap, were made self-consistent with spin–orbit coupling, with no atom moved.", "The crystal has an inversion, which with time reversal keeps every level twofold, so no band's spins are split.", "Coordinates of k are in the reciprocal axes of the conventional cell."], "caution": "The crystal's structure or ground state is in some doubt; see the notes after the results.", "values": {"r²SCAN_gap_without_the_coupling_eV": 1.75, "r²SCAN_gap_with_the_coupling_eV": 1.74, "valence_top_at": "zone-boundary point k = (1, 0, 0)", "conduction_bottom_at": "near k = (0, 0.67, 0)", "valence_spin_splitting_meV": 0, "valence_spin_splitting_coefficient_α_eV_Å": 0, "conduction_spin_splitting_meV": 0, "conduction_spin_splitting_coefficient_α_eV_Å": 0}, "structure": {"cell": {"a": 12.84, "b": 8.815, "c": 10.636, "beta": 100.87}, "sites": [["As", "4e", 0, 0.3588, 0.25], ["Br", "4a", 0, 0, 0], ["Br", "8f", 0.0756, 0.2418, 0.924], ["Br", "8f", 0.1981, 0.1511, 0.8122], ["F", "8f", 0.0376, 0.3625, 0.4174], ["F", "8f", 0.0939, 0.2206, 0.2416], ["F", "8f", 0.0947, 0.502, 0.7403]], "relaxed_in": "r²SCAN+rVV10", "starting_structure": "a calculated one from the Open Quantum Materials Database"}, "ground_state": {"method": "r²SCAN+rVV10", "program": "dft", "energy_above_hull_meV_per_atom": 30, "magnetic_order": "none"}, "notes_on_the_results": {"notes": ["Without the coupling, neither edge is a threefold level that lies clear of the other bands, so no split-off energy is given.", "The remaining notes are on the crystal's structure and ground state.", "The crystal's relaxation moved far from the starting structure.", "The crystal lies 30 meV per atom above another structure of this formula, one built by analogy with a form of AsI₅F₆, in space group C2/c too but with its atoms arranged differently.", "In our tests on crystals of molecules, so narrow a gap in r²SCAN+rVV10 was typically 25 to 40% narrower than HSE06's, which may itself be too narrow."]}, "run_times": {"this_property": ["r²SCAN single point (24 atoms, 18 k-points): 12 s on 4 vCPUs (AMD EPYC).", "r²SCAN single point (24 atoms, 72 k-points): 11 s on 16 vCPUs (AMD EPYC).", "r²SCAN single point with band energies, 2 runs (24 atoms, 18 k-points): 8 s (bands at 16 k-points) and 15 s (bands at 52 k-points) on 16 vCPUs (AMD EPYC).", "r²SCAN+SOC single point with band energies (24 atoms, 18 k-points, with a search for the band edges over many further k-points): 20 s on 16 vCPUs (AMD EPYC).", "Together these used 15 vCPU-minutes."]}}